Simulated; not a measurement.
{"formula": "GeSi", "space_group": "P6_3mc", "property": "elastic stiffness", "method": {"name": "r²SCAN, from the stresses under strains of about 1% with the atoms relaxed, at 0 K", "program": "dft", "known_error": "In our tests of r²SCAN on semiconductors and insulators without moments, the bulk modulus was typically 6% from the measured one (167 crystals), and the shear modulus 4%, mostly too high (57)."}, "notes": ["The constants are the independent ones, in Voigt's notation, with x along a and y in the plane of a and b.", "The first three moduli are a polycrystal's, as Hill's means of Reuss's and Voigt's bounds, and they give the sound speeds and the Debye temperature. The hydrostatic bulk modulus is a single crystal's, in the limit of zero pressure. The minimum conductivity is Cahill's estimate of what vibrations alone would carry in the same solid fully disordered, at high temperature, and isn't the crystal's.", "An elastically stable crystal can still have unstable vibrations."], "caution": "The crystal's structure or ground state is in some doubt; see the notes after the results.", "values": {"bulk_modulus_GPa": 84.2, "shear_modulus_GPa": 63.6, "young_modulus_GPa": 152, "poisson_ratio": 0.2, "elastically_stable": true, "elastic_constants_GPa": {"C11": 179, "C12": 44.4, "C13": 26.4, "C33": 205, "C44": 50.9}, "density_g_per_cm3": 3.93, "hydrostatic_bulk_modulus_GPa": 84.2, "bulk_modulus_bounds_GPa": [84.2, 84.2], "shear_modulus_bounds_GPa": [62.3, 65.0], "universal_anisotropy_index": 0.21, "bulk_over_shear_modulus": 1.32, "young_moduli_along_x_y_z_GPa": [166, 166, 199], "linear_compressibilities_along_x_y_z_per_TPa": [4.02, 4.02, 3.84], "longitudinal_sound_speed_km_per_s": 6.56, "transverse_sound_speed_km_per_s": 4.03, "mean_sound_speed_km_per_s": 4.44, "debye_temperature_K": 477, "minimum_lattice_thermal_conductivity_W_per_m_K": 1.1}, "structure": {"cell": {"a": 3.905, "c": 6.454}, "sites": [["Ge", "2b", "1/3", "2/3", 0], ["Si", "2b", "1/3", "2/3", 0.374]], "relaxed_in": "r²SCAN", "starting_structure": "a calculated one from the Materials Project"}, "ground_state": {"method": "r²SCAN", "program": "dft", "energy_above_hull_meV_per_atom": 28, "magnetic_order": "none"}, "notes_on_the_results": {"notes": ["The remaining notes are on the crystal's structure and ground state.", "Another structure of this formula, one from the Materials Project in space group P2_1, lies 19 meV per atom below the crystal.", "At its size, the gap in r²SCAN is typically 20 to 40% too narrow, by our tests, and can be under half the real one."]}, "run_times": {"this_property": ["r²SCAN relaxation in a fixed cell for the elastic constants, 2 runs (4 atoms, 847 k-points, 3 steps): 12 to 15 s each on 4 vCPUs (AMD EPYC).", "r²SCAN relaxation in a fixed cell for the elastic constants, 2 runs (4 atoms, 847 k-points, 3 steps): 12 s each on 16 vCPUs (AMD EPYC).", "Together these used 8.2 vCPU-minutes."]}}